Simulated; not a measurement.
{"formula": "YPd5As2", "space_group": "Immm", "property": "orbital make-up of the electronic states", "method": {"name": "r²SCAN, with Löwdin's projections of the states", "program": "our DFT code", "known_error": "In our tests on 61 crystals, our DFT code and VASP agreed within 0.05 eV on a centre and 1 point on a share nine times in ten, but another choice of orbitals often changes a share by 10 to 60% of itself, and typically moves a centre by 0.1 eV, or by 0.3 for an early metal's d and 0.7 for a metal's p."}, "notes": ["Our DFT code projects the states on free atoms' orbitals, made orthogonal by Löwdin's method, and our own script averages over energy, so counts and shares are approximate.", "A shell's centre is the mean energy of the middle 80% of its filled states, over all its element's atoms, and its marks are the means around their 10% and 90% points. Its count includes its share of the bonds, so a formally empty shell has one too.", "Energies are from the Fermi level, and states are counted down to −12 eV, or −17 for Y 4d, As 4s and As 4p. A shell may have gaps between its marks, so its centre is a mean and needn't be a level. Weight in a distant band can pull a mark far out, and the centre too.", "Densities of states are of both spins, and are converged to about 5%, except beside narrow peaks and in dips. Those at the Fermi level are averaged over about 0.1 eV, so beside a steep edge they take in its tail.", "The rest of the states lies in shells that aren't named, such as most elements' outer s, or in no orbital, as between the atoms. Most metals' empty p shells aren't projected on, so their neighbours' counts and shares take in part of that weight.", "The d shell of Y is wide enough to take in part of the neighbours' states, so its weight in the filled states and at the Fermi level can be too high."], "structure": {"cell": {"a": 4.051, "b": 7.225, "c": 9.443}, "sites": [["Y", "2a", 0, 0, 0], ["Pd", "2d", 0.5, 0, 0.5], ["Pd", "8l", 0, 0.1951, 0.3524], ["As", "4j", 0.5, 0, 0.2434]], "relaxed_in": "r²SCAN", "starting_structure": "a calculated one from the Alexandria database"}, "values": {"filled_shells": {"Y 4d": {"electrons_per_atom": 1.9, "centre_eV": -2.79, "lower_mark_eV": -7.8, "upper_mark_eV": -0.4}, "Pd 4d": {"electrons_per_atom": 9.2, "centre_eV": -3.15, "lower_mark_eV": -5.2, "upper_mark_eV": -1.4}, "As 4s": {"electrons_per_atom": 1.6, "centre_eV": -12.24, "lower_mark_eV": -12.9, "upper_mark_eV": -5.9}, "As 4p": {"electrons_per_atom": 3.6, "centre_eV": -4.64, "lower_mark_eV": -6.4, "upper_mark_eV": -0.8}}, "states_at_the_fermi_level_per_eV_per_atom": 0.54, "mean_states_per_eV_per_atom_in_ranges_from_the_fermi_level": {"−1.5 to 0 eV": 0.6, "−0.3 to 0 eV": 0.66, "0 to 0.3 eV": 0.47, "0 to 1.5 eV": 0.42}, "shares_at_the_fermi_level_percent": {"Pd 4d": 53, "As 4p": 24, "Y 4d": 12, "As 4s": 1, "the rest": 11}, "states_at_the_fermi_level_per_eV_per_atom_of_its_element": {"Y 4d": 0.5, "Pd 4d": 0.45, "As 4s": 0.028, "As 4p": 0.51}}, "ground_state": {"method": "r²SCAN", "program": "our DFT code", "energy_above_hull_meV_per_atom": 64, "magnetic_order": "none"}, "notes_on_the_results": {"notes": ["Within 1.5 eV of the Fermi level the density of states, per eV and atom and averaged over about 0.1 eV, is highest (0.91) at the lower end of that range. Within 1.5 eV of the Fermi level it is lowest (0.34) at the upper end of that range."]}, "run_times": {"this_property": ["Our DFT code, r²SCAN single point with density of states (8 atoms, 10×10×10 k-mesh, 19×19×19 k-mesh for the density of states): 62 s on 16 vCPUs (AMD EPYC)."]}}